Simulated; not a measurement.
{"formula": "LaCo2Sb2", "space_group": "P4/nmm", "property": "Bader charges", "method": {"name": "r²SCAN, with Bader's analysis of the density", "program": "our DFT code", "known_error": "In our tests on over 100 crystals, our DFT code's and VASP's mean charges of an element differed by 0.01 e in the median, and by about 0.3 e at most, in perchlorates, where our DFT code's match a calculation with all the electrons."}, "notes": ["Sites are numbered by element in the order of the structure's list, and are given only where an element's atoms differ by 0.05 e or more.", "A Bader charge is not an oxidation state: in a salt it's usually smaller, and in an alloy it also counts how the atoms share the space.", "Our own script averages the atoms' charges, and gives any maximum of the density on a bond between two like atoms of a non-metal or metalloid to those atoms.", "Electrons between the atoms, as in an electride, count as an atom's unless the density has a maximum there.", "The values leave out spin–orbit coupling.", "The remaining notes are on the crystal's structure and ground state.", "r²SCAN puts the magnetic metals Cr, Fe and Co too low in energy beside many of their compounds, so one that has been made can seem unstable, most of all where that element is among its competing phases.", "r²SCAN can give a metal moments that are too large, or that the real one lacks, and can choose the wrong order."], "caution": "The crystal's structure or ground state is in some doubt; see the notes after the results.", "values": {"mean_charges_e": {"La": 1.52, "Co": -0.36, "Sb": -0.4}, "charges_of_unlike_sites_e": {"Co1": -0.26, "Co2": -0.46, "Sb1": -0.22, "Sb2": -0.58}, "mean_basin_volumes_Å3": {"La": 21.7, "Co": 15.2, "Sb": 23.8}}, "structure": {"origin_choice": 2, "cell": {"a": 4.475, "c": 9.945}, "sites": [["La", "2c", 0.25, 0.25, 0.2418], ["Co", "2a", 0.75, 0.25, 0], ["Co", "2c", 0.25, 0.25, 0.6166], ["Sb", "2b", 0.75, 0.25, 0.5], ["Sb", "2c", 0.25, 0.25, 0.8708]], "relaxed_in": "r²SCAN", "starting_structure": "a calculated one from the Open Quantum Materials Database"}, "ground_state": {"method": "r²SCAN", "program": "our DFT code", "energy_above_hull_meV_per_atom": 152, "magnetic_order": "ferromagnetic", "kind_of_order_is_decided_in_this_method": false}, "notes_on_the_results": {"notes": ["The remaining notes are on the crystal's structure and ground state.", "The magnetic order is undecided, since the lowest states are too close to rank with confidence."]}, "run_times": {"this_property": ["Our DFT code, r²SCAN single point with Bader charges (10 atoms, 486 k-points, spin-polarised): 49 s on 16 vCPUs (AMD EPYC)."]}}